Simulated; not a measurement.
{"formula": "CaTi4S8", "space_group": "R-3m", "property": "electric field gradients and quadrupole couplings", "method": {"name": "r²SCAN", "program": "dft", "known_error": "In our tests on 74 crystals, none a known magnet or with a U, 83 quadrupole couplings lay typically 10% from the measured ones, but small ones can be far off, and in four salts with nearly degenerate d orbitals Fe's Mössbauer splittings were mostly 1.6 to 3 times too large."}, "notes": ["The gradients are for atoms at rest. Vzz is the tensor's principal value of largest size. A coupling is the size of eQVzz/h, for the isotope's tabulated quadrupole moment Q (Stone, IAEA, INDC(NDS)-0833, 2021). A site's number counts its element's sites in the structure's order.", "The gradients are those of the magnetic state, whose order, uneven filling of the orbitals or slight distortion can give a site a gradient or an asymmetry that the structure's symmetry forbids. Where it makes a site's atoms differ, the largest is given. An NQR line leaves out the hyperfine field of that order, which would split it."], "caution": "Some of these results are doubtful; see the notes after them.", "structure": {"cell": {"a": 6.878, "c": 20.168}, "sites": [["Ca", "3a", 0, 0, 0], ["Ti", "3b", 0, 0, 0.5], ["Ti", "9d", 0.5, 0, 0.5], ["S", "6c", 0, 0, 0.2361], ["S", "18h", 0.165, 0.835, 0.5711]], "relaxed_in": "r²SCAN", "starting_structure": "a calculated one from the Materials Project"}, "values": {"sites": {"Ca": {"Vzz_1e21_V_per_m2": -1.45, "asymmetry": 0.0, "isotope": "43Ca", "quadrupole_coupling_size_MHz": 1.43, "highest_NQR_line_MHz": 0.306}, "Ti1": {"Vzz_1e21_V_per_m2": -2.22, "asymmetry": 0.0, "Vzz_axis": "along c", "isotope": "49Ti", "quadrupole_coupling_size_MHz": 13.3, "highest_NQR_line_MHz": 2.84}, "Ti2": {"Vzz_1e21_V_per_m2": -2.11, "asymmetry": 0.1, "Vzz_axis": "at 45° to its shortest bond (to S)", "isotope": "49Ti", "quadrupole_coupling_size_MHz": 12.6, "highest_NQR_line_MHz": 2.7}, "S1": {"Vzz_1e21_V_per_m2": -1.53, "asymmetry": 0.0, "isotope": "33S", "quadrupole_coupling_size_MHz": 2.58, "highest_NQR_line_MHz": 1.29}, "S2": {"Vzz_1e21_V_per_m2": -1.18, "asymmetry": 0.18, "isotope": "33S", "quadrupole_coupling_size_MHz": 1.98, "highest_NQR_line_MHz": 0.998}}}, "ground_state": {"method": "r²SCAN", "program": "dft", "energy_above_hull_meV_per_atom": 0, "magnetic_order": "ferromagnetic", "kind_of_order_is_decided_in_this_method": false}, "notes_on_the_results": {"notes": ["At Ca, S1 and S2, a coarser mesh of k-points may change the gradient by up to a quarter, or by 0.04 × 10²¹ V/m² where it is small.", "The remaining notes are on the crystal's structure and ground state.", "The magnetic order is undecided, since the lowest states are too close to rank with confidence. DFT often gives a metal weak moments that the real one lacks, so this one's may not be real."]}, "run_times": {"this_property": ["r²SCAN single point with electric field gradients, 2 runs (13 atoms, spin-polarised): 32 s (7×7×7 k-mesh) and 38 s (800 k-points) on 16 vCPUs (AMD EPYC)."]}}